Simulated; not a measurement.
{"formula": "Cs6SnCl8", "space_group": "R-3", "property": "relaxed structure and formation energy", "method": {"name": "r²SCAN+rVV10", "program": "dft"}, "notes": ["A learned potential took the relaxation's first steps, and DFT finished it. No distortion of lower symmetry was looked for, except any that an order of spins or orbitals brings, so the crystal may be unstable against one.", "The values with spin–orbit coupling rest on a further run, with no atom moved. All the others leave it out.", "The hull is built from a list of measured and predicted phases of these elements, in the same method. Most of those were relaxed by a learned potential and then loosely by DFT, which in a few left the potential's cell as it was.", "A label such as Cl1 counts that element's sites, in the structure's order.", "The formation energy is relative to bcc Cs, grey Sn and Cl₂ molecules.", "Our list of phases has no other structure of this formula, so none was compared.", "The gap of a halide in r²SCAN+rVV10 is typically 25 to 35% too narrow, by our tests.", "With spin–orbit coupling a gap in r²SCAN+rVV10 is usually too narrow, so it needn't be nearer the real one than the gap without."], "values": {"formation_energy_eV_per_atom": -2.096, "energy_above_hull_meV_per_atom": 39, "cohesive_energy_eV_per_atom": 3.34, "band_gap_eV": 4.14, "gap_is_direct": true, "least_direct_gap_eV": 4.14, "density_g_per_cm3": 3.54, "volume_Å3_per_atom": 37.55, "magnetic_order": "none", "formation_energy_with_spin_orbit_eV_per_atom": -2.094, "band_gap_with_spin_orbit_eV": 4.01, "least_direct_gap_with_spin_orbit_eV": 4.02, "dimensions_of_bonding": 3, "is_polar": false, "nearest_neighbours_Å": {"Sn–Cl": 2.86, "Cs–Cl": 3.43}, "neighbours": {"Cs": "7 Cl at 3.43 to 3.62 Å", "Sn": "6 Cl at 2.86 Å [SnCl₆ octahedron]", "Cl1": "6 Cs (3 at 3.44 and 3 at 3.47 Å)", "Cl2": "1 Sn at 2.86 Å and 5 Cs at 3.43 to 3.62 Å"}, "shortest_distances_of_other_pairs_Å": {"Cs–Cs": 3.87}, "lowest_mixture_of_other_formulas": [{"formula": "CsCl", "space_group": "Pm-3m", "share_of_atoms": 0.667, "formation_energy_eV_per_atom": -2.341, "structure_is_from": "the Materials Project"}, {"formula": "CsSnCl3", "space_group": "P2_1/c", "share_of_atoms": 0.333, "formation_energy_eV_per_atom": -1.724, "structure_is_from": "the Materials Project"}], "energy_above_that_mixture_meV_per_atom": 39}, "structure": {"cell": {"a": 9.893, "c": 19.935}, "sites": [["Cs", "18f", 0.0174, 0.4083, 0.9171], ["Sn", "3a", 0, 0, 0], ["Cl", "6c", 0, 0, 0.3444], ["Cl", "18f", 0.0082, 0.2437, 0.0803]], "relaxed_in": "r²SCAN+rVV10", "before_relaxation": {"source": "a calculated one from the Alexandria database", "space_group": "R-3", "cell": {"a": 10.168, "c": 20.393}, "sites": [["Cs", "18f", 0.0204, 0.4048, 0.9181], ["Sn", "3a", 0, 0, 0], ["Cl", "6c", 0, 0, 0.3426], ["Cl", "18f", 0.0109, 0.2406, 0.0806]]}}, "notes_on_the_results": {"notes": ["The relaxed crystal is itself among the listed phases, one from Alexandria.", "No moments survive from a start with parallel spins.", "The band gap is direct, at a point near k = (0, 0, 1). The conduction bands are as low at the zone-boundary point k = (0, 0, 1.5), to within 0.01 eV. Here k is in the reciprocal axes of the conventional cell."], "on_the_method": {"known_error": "On compounds with a large volume per atom in our tests, it missed measured formation enthalpies by 0.06 eV per atom and volumes by 1.7% on average. Its competing phases and elements may have used any of our builds. Put on one zero, their energies agreed within 0.13 meV per atom in nine of ten, but about one magnetic run in fifty ended in another state."}}, "run_times": {"relaxation_and_ground_state": ["The learned potential PET-MAD, first guess at the structure, which DFT may not use (15 atoms): 10 s on 4 vCPUs (AMD EPYC).", "r²SCAN+rVV10 single point (15 atoms, 3×3×3 k-mesh, spin-polarised): 11 s on 16 vCPUs (Intel Xeon).", "r²SCAN+rVV10 single point (15 atoms, 16 k-points): 10 s on 4 vCPUs (Intel Xeon).", "r²SCAN+rVV10 relaxation, 2 runs (15 atoms): 12 s (80 k-points, 2 steps) and 14 s (3×3×3 k-mesh, 5 steps) on 16 vCPUs (Intel Xeon).", "r²SCAN+rVV10 single point with band energies, 2 runs (15 atoms, 3×3×3 k-mesh): 8 s (bands at 12 k-points) and 15 s (bands at 43 k-points) on 16 vCPUs (Intel Xeon).", "r²SCAN+rVV10+SOC single point with band energies, 2 runs (15 atoms, 16 k-points): 17 s (with a search for the band edges over many further k-points) and 18 s (bands at 10 k-points) on 16 vCPUs (Intel Xeon).", "Together these used 27 vCPU-minutes."]}}